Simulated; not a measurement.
{"title": "A matched pair for the selective deposition of HfO₂: HfCp₂Me₂, with Si(nPr)(OMe)₃ as the inhibitor, on Ru(0001) and on HfO₂", "precursor": "HfCp₂Me₂ [bis(cyclopentadienyl)dimethylhafnium]", "inhibitor": "Si(nPr)(OMe)₃ [trimethoxy(propyl)silane]", "co-reactant": "H₂O [water]", "series": ["Selective deposition: each precursor, after Si(nPr)(OMe)₃ [trimethoxy(propyl)silane], on two surfaces. The first is bare Ru(0001), and the second is amorphous HfO₂ with 6.7 OH per nm²", "Selective deposition: HfCp₂Me₂ [bis(cyclopentadienyl)dimethylhafnium], after each inhibitor, on two surfaces. The first is bare Ru(0001), and the second is amorphous HfO₂ with 6.7 OH per nm²"], "method": "Plane-wave PAW DFT, on periodic slabs. Learned potentials quenched any glass and proposed the poses and paths, and r²SCAN+rVV10 refined the lowest, so it gives the structures, bond lengths and charges. The other functionals' energies are single points on those structures, with hybrids only where the slab has a gap. A lower pose or path may exist, and only a few sorts of first reaction were searched. On a layer those were up to three sorts at what is left of the surface, and one attack on the inhibitor.", "known_errors": "Such calculations failed our test of whether they predict a measured selectivity. A kinetic rule, which we fixed beforehand, turned their energies into a call of growth on one surface, on the other, or with no selectivity. It was right for 22 of 50 published cases (44%), where always saying “no selectivity” is right for 25. Of the 25 selective cases it got 6 and had 3 backwards, and it called 9 of the other 25 selective. Where all the functionals agreed it was right for 19 of 38. On 24 further cases it got 11, as does that same guess. This tests the slabs, the energies and that rule together, and says nothing of any one energy's accuracy. The simpler comparisons of rates that are given here weren't tested themselves, and neither they nor the methods' agreement should be read as a forecast of whether or where a film grows. Each surface is one small, ideal patch, which is taken to stay as it is. A rate is that of the most reactive site that was found, however scarce, so a face with few such sites can seem as reactive as one with many. Steps, grain boundaries, dirt, later reactions, the precursor's decomposition in the gas and the growth of nuclei are left out, so a ratio of first steps' rates isn't a film's selectivity. This method's transition states missed our check against measurements: r²SCAN+rVV10 put 18 of 19, mostly of small molecules on silicon and metals, lower against the gas than experiments do, and was off by 0.38 eV on average (76% of their mean size, or 3.7 decades in a rate at 250 °C), and rev-vdW-DF2 by 0.30 eV (59%). A second check judged r²SCAN+rVV10's mean errors by pass marks that we fixed beforehand. Its measurements are mostly of small molecules, and its desorptions mostly of weakly bound ones, near 200 K. The 55 free-energy barriers to desorption from metals were 22% off, mostly too high, which passes, but is no better than guessing one value for all (rev-vdW-DF2 was 30% off, mostly too low, and misses). Without Au and Ag r²SCAN+rVV10's error is 32%, which would miss. The 31 on bare oxides and graphite were 18% off, which passes (rev-vdW-DF2 was 29% off, and misses). The 20 prefactors of desorption were 1.5 decades off, mostly too high, which only just passes, but is no better than guessing one value for all. The 16 free-energy barriers to a first reaction on metals were 26% off, mostly too low, which misses (rev-vdW-DF2 was 26% off, mostly too low, and misses). The 14 free-energy barriers to a layer's decomposition on metals were 51% off, mostly too high, which misses, and is no better than guessing one value for all (rev-vdW-DF2 was 50% off, and misses). The worst was four times too high, in a perfect layer that left its fragments no free site, and 3 more layers gave no value. The 10 chances that a precursor reacts at a collision were 4.2 decades off, too high in 8, which misses, and is no better than guessing one value for all (rev-vdW-DF2 was 4.0 decades off, too high in 8, and misses). About half of those references are our estimates from the dose that saturates a face, whereas the calculation is for its best site. The 12 chances that H₂ or CH₄ reacts at a collision with a metal were 1.6 decades off, too high in 12, which passes (rev-vdW-DF2 was 1.0 decades off, too high in 10, and passes). The 43 full layers' densities were 27% off, which misses. On metals the outcome was right for 42 of 43 molecules that react on heating, and 18 of 27 that leave whole, which misses. Another 5 of its slowest cases hadn't ended. No rate was checked for a precursor of Mo, Ru or Hf, on a native oxide, or for any precursor on a layer.", "definitions": "Energies are electronic ones, in eV, with no zero-point term. A binding energy, a top and a reaction energy count from the surface and the molecule apart, and are negative where they lie lower. A reaction's top is its highest saddle, or what stands in for one, and its products may lie higher still. Its barrier is that top above the whole molecule's bound state, as it's given. No barrier was searched between that state and the gas or a path's start, so the desorption barrier is taken as the binding's size. A reaction's values are those of the site where its path was followed, and its product may lie lower at another. A table of the fastest reaction's rates takes each method's own fastest at each temperature. But on a layer each reaction's way in from the gas was followed too, and gives the top where it's the harder step. A layer's loss counts from the intact layer, with any co-reactant apart. It's that of one of the better-held molecules, so a weaker one may go sooner, and the last ones later. A method that has no value for it is given r²SCAN+rVV10's in the fates. Those and the uptakes are a freshly dosed layer's, before any co-reactant. A star marks what is bound to the surface, and ·H a molecule or ligand that has taken up a hydrogen.", "rates": {"about": "Rates are by transition-state theory, from each named method's energies on r²SCAN+rVV10's structures, with a value for each temperature. The spread is the range of the methods' logarithms. rev-vdW-DF2 and optB88-vdW are close kin, so their agreement shows little. Gases are ideal, with their translation, rigid rotation, symmetry number and spin. Calculated vibrations are r²SCAN+rVV10's harmonic ones, of the whole molecule and of the surface's light atoms that it engages. A small imaginary one counts as real, and any under 50 cm⁻¹ is raised to that. Estimated vibrations come from a rule of ours, which turns a gas's rigid motions into soft vibrations and is fitted to calculated ones, so their prefactors are only typical ones. On 919 calculated states, most of them outside that fit, it misses the free energy's thermal part by 12% on average (about 13-fold in a rate at 280 °C), and by far more with bulky ligands, so it's shifted to match a like calculated state where there is one. For a bulky precursor that is bonded or reacting on an insulator's layer, that shift instead comes from fits of ours to how tightly its structure is held, made on about 4,000 calculated states. With each face left out in turn, they miss those states' thermal part by 5% on average (about threefold in a rate at 250 °C). They're less sure in the most crowded states, and at a top that is no saddle. On a conductor's layer the same fits are used, and are less sure, since they were made on insulators. They're corrected there by half of their mean miss on the clean face, for that precursor or else for others. Every site is taken to cover 0.2 nm², to match the calculated one, to ignore its neighbours and to trap each molecule that strikes it while it's empty. Desorption follows from that by detailed balance. “At once” marks a constant over kT/h, about 10¹³ s⁻¹, where this theory fails and no spread is given. A reaction's rate is how fast an unreacted site is converted for good, if that were its only reaction. A product can fall back until its by-product leaves, or until a further step uses it up, which is assumed to take a second. Only the time that a site spends unreacted is counted, so a rate can exceed that step's. A layer's group that leaves as a molecule counts as lost only once it's in the gas. An H atom that splits off an arriving molecule on a metal is assumed not to return. The rate includes the wait for a molecule, so it can't exceed the collisions, and methods that all reach that limit may still differ on the barrier. Tunnelling, other conformers and a weakly bound molecule's free gliding are left out, so the spread isn't the whole error. These are single steps on an ideal face, and not rates of growth.", "celsius": [150, 250, 350], "pressures_Pa": {"precursor": 10, "inhibitor": 100, "co-reactant": 100}}, "surfaces": {"Ru(0001)": {"is": "bare Ru(0001)", "work_function_eV": {"r²SCAN+rVV10": 5.15}}, "HfO₂": {"is": "amorphous HfO₂ with 6.7 OH per nm²", "note": "This is one patch of 1.2 nm² of one glass, whose sites differ from each other and from other patches'.", "slab's_band_edges_from_the_vacuum_eV": {"r²SCAN+rVV10": {"highest_filled": -5.69, "lowest_empty": -1.4}, "HSE06-D3(BJ)": {"highest_filled": -6.39, "lowest_empty": -1.07}}}}, "inhibitor_on_the_clean_surfaces": {"Ru(0001)": {"whole_molecule": {"shortest_distances_Å": {"its O to the face's Ru": 2.26}, "bader_charge_of_the_bound_molecule_e": -0.05, "binding_energy_eV": {"r²SCAN+rVV10": -1.86, "rev-vdW-DF2": -1.43, "optB88-vdW": -1.58, "spread": "0.43 eV (23%)"}, "vibrations": "calculated", "desorption": {"log10_prefactor_per_second_at_250_C": 20.2, "log10_rate_constant_per_second": {"r²SCAN+rVV10": [-1.2, 2.9, 5.6], "rev-vdW-DF2": [3.9, 7.0, 9.1], "optB88-vdW": [5.6, 7.9]}}}, "fastest_reaction_by_r²SCAN+rVV10_at_250_C": {"equation": "Si(nPr)(OMe)₃ → C₆H₁₅O₃Si* + H*, by C–H scission", "doubts": ["Some of these results are doubtful; see the notes after them."], "sort": "scission of one of its C–H bonds", "lengths_at_its_top_Å": {"C–H, parting": 1.5}, "bader_charge_of_the_gas's_atoms_at_its_end_e": -0.64, "reaction_energy_eV": {"r²SCAN+rVV10": -2.33, "rev-vdW-DF2": -1.81, "optB88-vdW": -1.79, "spread": "0.54 eV (23%)"}, "vibrations": "calculated and estimated", "log10_prefactor_per_second_at_250_C": 11.0, "notes_on_the_results": {"doubts": ["By r²SCAN+rVV10 at 250 °C its H could return within a second, so its rate holds only if that H is carried off.", "Its reaction energy is that of a lower form of the product, to which no way was calculated."]}}, "other_reactions": [{"equation": "Si(nPr)(OMe)₃ → Si(nPr)(OMe)₂* + OMe*", "doubts": ["Some of these results are doubtful; see the notes after them."], "r²SCAN+rVV10": {"reaction_energy_eV": -2.34}, "notes_on_the_results": {"doubts": ["At 250 °C its product mostly falls back.", "Its reaction energy is that of a lower form of the product, to which no way was calculated."]}}]}, "HfO₂": {"whole_molecule": {"shortest_distances_Å": {"its O to the face's Hf": 2.37, "its O to the face's H": 1.99}, "bader_charge_of_the_bound_molecule_e": 0.01, "binding_energy_eV": {"r²SCAN+rVV10": -1.54, "rev-vdW-DF2": -1.2, "optB88-vdW": -1.58, "HSE06-D3(BJ)": -1.63, "ωB97M-V": -1.67, "spread": "0.47 eV (31%)"}, "vibrations": "calculated", "desorption": {"log10_prefactor_per_second_at_250_C": 20.7, "log10_rate_constant_per_second": {"r²SCAN+rVV10": [3.7, 7.0, 9.2], "rev-vdW-DF2": [7.8, 10.3, 12.0], "optB88-vdW": [3.3, 6.7, 8.9], "HSE06-D3(BJ)": [2.7, 6.2, 8.5], "ωB97M-V": [2.2, 5.7, 8.1], "spread": [5.6, 4.6, 3.9]}}}, "fastest_reaction_by_r²SCAN+rVV10_at_250_C": {"equation": "O–H* + Si(nPr)(OMe)₃ → O–Si(nPr)(OMe)₂* + MeOH", "sort": "exchange of its OMe with the face's O–H", "lengths_at_its_top_Å": {"O–H, parting": 1.24, "Si–O, parting": 1.88, "H–O, forming": 1.19, "Si–O, forming": 1.64}, "reaction_energy_with_the_by_product_in_the_gas_eV": {"r²SCAN+rVV10": -0.8, "rev-vdW-DF2": -0.69, "optB88-vdW": -0.84, "HSE06-D3(BJ)": -0.94, "ωB97M-V": -0.83, "spread": "0.25 eV (31%)"}, "the_same_with_the_product_settled_to_a_lower_form_which_the_rates_do_not_use_eV": {"r²SCAN+rVV10": -1.09, "rev-vdW-DF2": -0.87, "optB88-vdW": -1.13, "HSE06-D3(BJ)": -1.22, "ωB97M-V": -1.2, "spread": "0.35 eV (32%)"}, "desorption_barrier_of_the_by_product_eV": {"r²SCAN+rVV10": 1.14, "rev-vdW-DF2": 1.02, "optB88-vdW": 1.12, "HSE06-D3(BJ)": 1.05, "ωB97M-V": 1.12, "spread": "0.12 eV (11%)"}, "vibrations": "calculated", "log10_prefactor_per_second_at_250_C": 10.9}, "other_reactions": [{"equation": "Si(nPr)(OMe)₃ → Si(nPr)(OMe)₂* + OMe*, with further changes of bonds", "r²SCAN+rVV10": {"reaction_energy_eV": -1.93}, "notes_on_the_results": {"doubts": ["At 250 °C its product mostly falls back.", "Bonds other than its own changed too, and the energies include that.", "A path with a saddle 0.19 eV lower was passed over, for its poorer product or its other stages."]}}]}}, "inhibitor_layers": {"Ru(0001)": {"form": "a layer of SiC₆H₁₅O₃ from Si(nPr)(OMe)₃, held by C–Ru and O–Ru bonds (Si(nPr)(OMe)₃ → SiC₆H₁₅O₃* + ½ H₂)", "molecules_in_the_cell": 3, "molecules_per_nm2": 1.9, "height_Å": 6.3, "bonds_to_the_face": {"C–Ru": {"for_each_molecule": 1.0, "mean_Å": 2.18}, "O–Ru": {"for_each_molecule": 2.0, "mean_Å": 2.29}}, "share_of_the_face_hidden_from_above": 0.91, "widest_opening_from_above_Å": 1.5, "widest_opening_with_one_missing_Å": 5.5, "energy_of_adding_the_first_eV": {"r²SCAN+rVV10": -1.76, "rev-vdW-DF2": -1.34, "optB88-vdW": -1.39, "spread": "0.42 eV (24%)"}, "loss_by_heat": {"equation": "C₆H₁₅O₃Si* → C₆H₁₄O₃Si + H*", "doubts": ["Some of these results are doubtful; see the notes after them."], "note": "In r²SCAN+rVV10 its top is crossed far faster than this, and the rate is set by the escape of what leaves.", "reaction_energy_with_the_by_product_adsorbed_eV": {"r²SCAN+rVV10": -0.1, "rev-vdW-DF2": -0.06, "optB88-vdW": 0.03, "spread": "0.13 eV (130%)"}, "reaction_energy_with_the_by_product_in_the_gas_eV": {"r²SCAN+rVV10": 2.07, "rev-vdW-DF2": 1.68, "optB88-vdW": 1.92, "spread": "0.39 eV (19%)"}, "vibrations": "calculated", "log10_rate_per_molecule_per_second": {"r²SCAN+rVV10": [-3.8, 1.1, 4.4], "rev-vdW-DF2": [1.3, 5.2, 7.8], "optB88-vdW": [-0.5, 3.7, 6.5], "spread": [5.1, 3.4]}, "notes_on_the_results": {"doubts": ["The layer is crowded, in that its weakest molecule gains 0.7 eV less than a lone one in r²SCAN+rVV10. Any one molecule's loss can relieve that, so a fast loss may only thin the layer.", "Its molecules also rest on the face by a fully bonded N, O or S. Scissions at that atom weren't searched, so the layer may go far sooner than this."]}}, "loss_by_H₂O": {"equation": "C₆H₁₅O₃Si* + H₂O → Si(nPr)(OMe)₃ + OH*", "doubts": ["Some of these results are doubtful; see the notes after them."], "reaction_energy_with_the_by_product_in_the_gas_eV": {"r²SCAN+rVV10": 0.65, "rev-vdW-DF2": 0.42, "optB88-vdW": 0.59, "spread": "0.23 eV (35%)"}, "vibrations": "calculated", "log10_rate_per_molecule_per_second": {"r²SCAN+rVV10": [-4.7, -3.5, -2.8], "rev-vdW-DF2": [-6.5, -5.0, -4.0], "optB88-vdW": [-6.3, -4.9, -3.9], "spread": [1.8, 1.5, 1.2]}, "notes_on_the_results": {"doubts": ["The layer is crowded, in that its weakest molecule gains 0.7 eV less than a lone one in r²SCAN+rVV10. Any one molecule's loss can relieve that, so a fast loss may only thin the layer."]}}}, "HfO₂": {"form": "a layer of SiC₅H₁₃O₂ from Si(nPr)(OMe)₃, held by Si–O bonds, in place of some of the face's H (Si(nPr)(OMe)₃ + H* → SiC₅H₁₃O₂* + CH₄O)", "molecules_in_the_cell": 3, "molecules_per_nm2": 2.5, "height_Å": 4.5, "bonds_to_the_face": {"Si–O": {"for_each_molecule": 1.0, "mean_Å": 1.61}, "O–Hf": {"for_each_molecule": 0.7, "mean_Å": 2.52}}, "hydrogen_bonds": {"the face's O–H to its O": {"for_each_molecule": 0.7, "mean_Å": 1.82}}, "share_of_the_face_hidden_from_above": 0.96, "widest_opening_from_above_Å": 1.4, "face's_protons_left_in_the_cell": {"O–H": 5}, "energy_of_adding_the_first_eV": {"r²SCAN+rVV10": -1.0, "rev-vdW-DF2": -0.85, "optB88-vdW": -1.1, "HSE06-D3(BJ)": -1.19, "ωB97M-V": -1.07, "spread": "0.34 eV (34%)"}, "loss_by_heat": {"equation": "C₅H₁₃O₃Si* + H* → C₅H₁₄O₃Si", "doubts": ["Some of these results are doubtful; see the notes after them."], "note": "In r²SCAN+rVV10 its top is crossed far faster than this, and the rate is set by the escape of what leaves.", "reaction_energy_with_the_by_product_adsorbed_eV": {"r²SCAN+rVV10": 1.12, "rev-vdW-DF2": 0.99, "optB88-vdW": 1.06, "HSE06-D3(BJ)": 1.07, "ωB97M-V": 1.21, "spread": "0.22 eV (20%)"}, "reaction_energy_with_the_by_product_in_the_gas_eV": {"r²SCAN+rVV10": 2.25, "rev-vdW-DF2": 1.91, "optB88-vdW": 2.3, "HSE06-D3(BJ)": 2.2, "ωB97M-V": 2.36, "spread": "0.45 eV (20%)"}, "vibrations": "calculated", "log10_rate_per_molecule_per_second": {"r²SCAN+rVV10": [-3.9, 1.1, 4.4], "rev-vdW-DF2": [0.2, 4.3, 6.5], "optB88-vdW": [-4.5, 0.5, 3.9], "HSE06-D3(BJ)": [-3.2, 1.6, 4.8], "ωB97M-V": [-5.2, 0.0, 3.4], "spread": [5.4, 4.3, 3.1]}, "notes_on_the_results": {"doubts": ["A stretch of its way has no located saddle, and a higher one may lie there.", "The layer is crowded, in that its weakest molecule gains 0.5 eV less than a lone one in r²SCAN+rVV10. Any one molecule's loss can relieve that, so a fast loss may only thin the layer."]}}, "loss_by_H₂O": {"equation": "C₅H₁₃O₃Si* + H₂O → C₅H₁₄O₃Si + OH*", "doubts": ["Some of these results are doubtful; see the notes after them."], "reaction_energy_with_the_by_product_in_the_gas_eV": {"r²SCAN+rVV10": 0.92, "rev-vdW-DF2": 0.76, "optB88-vdW": 1.06, "HSE06-D3(BJ)": 0.99, "ωB97M-V": 1.02, "spread": "0.30 eV (33%)"}, "vibrations": "calculated", "log10_rate_per_molecule_per_second": {"r²SCAN+rVV10": [-0.5, -0.1, 0.2], "rev-vdW-DF2": [-1.5, -0.9, -0.6], "optB88-vdW": [-1.6, -0.5, -0.2], "HSE06-D3(BJ)": [-1.9, -1.3, -0.9], "ωB97M-V": [-1.8, -1.2, -0.7], "spread": [1.4, 1.2, 1.1]}, "notes_on_the_results": {"doubts": ["The layer is crowded, in that its weakest molecule gains 0.5 eV less than a lone one in r²SCAN+rVV10. Any one molecule's loss can relieve that, so a fast loss may only thin the layer."]}}}}, "precursor_on_a_full_layer": {"Ru(0001)": {"note": "These take the layer as given, though r²SCAN+rVV10 doesn't show it to stay at 250 or 350 °C.", "cell": "1.57 nm², with 175 atoms in the slab and its layer, 2×2 k-points and a cutoff of 540 eV", "not_searched": ["The clean face's reaction HfCp₂Me₂ → Hf(C₅H₅)₂Me* + Me* wasn't searched here.", "The products of scission of its Hf–C₅H₅ bond didn't keep their bonds as DFT relaxed them."], "whole_molecule": {"shortest_distances_Å": {"its H to an inhibitor's H": 2.18}, "bader_charge_of_the_bound_molecule_e": 0.01, "binding_energy_eV": {"r²SCAN+rVV10": -0.69, "rev-vdW-DF2": -0.57, "optB88-vdW": -0.84, "spread": "0.27 eV (39%)"}, "vibrations": "estimated", "desorption": {"log10_prefactor_per_second_at_250_C": 17.8, "log10_rate_constant_per_second": {"r²SCAN+rVV10": [10.9, 12.3, "at once"], "rev-vdW-DF2": [12.3, "at once", "at once"], "optB88-vdW": [9.1, 10.8, 11.9], "spread": [3.2, null, null]}}}, "fastest_reaction_by_r²SCAN+rVV10_at_250_C": {"equation": "HfCp₂Me₂ → C₁₂H₁₅Hf* + H*, by C–H scission", "doubts": ["Some of these results are doubtful; see the notes after them."], "sort": "scission of one of its C–H bonds", "lengths_at_its_top_Å": {"C–H, parting": 1.52}, "reaction_energy_eV": {"r²SCAN+rVV10": -0.34, "rev-vdW-DF2": 0.11, "optB88-vdW": -0.01, "spread": "0.45 eV (132%)"}, "vibrations": "estimated", "log10_prefactor_per_second_at_250_C": 11.2, "notes_on_the_results": {"doubts": ["By r²SCAN+rVV10 at 250 °C its H could return within a second, so its rate holds only if that H is carried off.", "Its saddle wasn't followed down to the reactants and the products.", "The search moved inhibitors by up to 2.6 Å across the face, and the energies include that. No barrier to those moves was calculated, so the layer may block more than this shows."]}}, "other_reactions": [{"equation": "[C₆H₁₅O₃Si]* + HfCp₂Me₂ → Me* + [C₆H₁₅O₃Si]Hf(C₅H₅)₂Me*, where the inhibitor's group is in square brackets", "doubts": ["Some of these results are doubtful; see the notes after them."], "r²SCAN+rVV10": {"reaction_energy_eV": -0.27}, "notes_on_the_results": {"doubts": ["At 250 °C its product mostly falls back.", "Its saddle wasn't followed down to the reactants and the products."]}}]}, "HfO₂": {"note": "These take the layer as given, though r²SCAN+rVV10 doesn't show it to stay at 250 or 350 °C.", "not_searched": ["The clean face's reaction HfCp₂Me₂ → Hf(C₅H₅)₂Me* + Me* wasn't searched here.", "The products of an attack at the O that anchors the inhibitor, with a ligand going to the face's Hf didn't keep their bonds as DFT relaxed them."], "whole_molecule": {"shortest_distances_Å": {"its H to an inhibitor's H": 2.21}, "height_of_its_Hf_above_the_undisturbed_layer's_highest_heavy_atom_Å": 1.9, "bader_charge_of_the_bound_molecule_e": -0.01, "binding_energy_eV": {"r²SCAN+rVV10": -0.66, "rev-vdW-DF2": -0.6, "optB88-vdW": -0.89, "HSE06-D3(BJ)": -0.73, "ωB97M-V": -0.79, "spread": "0.29 eV (44%)"}, "vibrations": "estimated", "desorption": {"log10_prefactor_per_second_at_250_C": 17.8, "log10_rate_constant_per_second": {"r²SCAN+rVV10": [11.2, 12.5, "at once"], "rev-vdW-DF2": [11.9, "at once", "at once"], "optB88-vdW": [8.5, 10.3, 11.5], "HSE06-D3(BJ)": [10.4, 11.9, 12.8], "ωB97M-V": [9.7, 11.3, 12.3], "spread": [3.4, null, null]}}}}}, "precursor_on_a_layer_with_one_molecule_missing": {"Ru(0001)": {"note": "These take the layer as given, though r²SCAN+rVV10 doesn't show it to stay at 250 or 350 °C.", "cell": "1.57 nm², with 150 atoms in the slab and its layer, 2×2 k-points and a cutoff of 540 eV", "not_searched": ["The clean face's reaction HfCp₂Me₂ → Hf(C₅H₅)₂Me* + Me* wasn't searched here.", "The products of scission of its Hf–C₅H₅ bond didn't keep their bonds as DFT relaxed them."], "whole_molecule": {"shortest_distances_Å": {"its C to the face's Ru": 2.19}, "height_of_its_Hf_above_the_undisturbed_layer's_highest_heavy_atom_Å": -1.0, "bader_charge_of_the_bound_molecule_e": -0.42, "binding_energy_eV": {"r²SCAN+rVV10": -1.61, "rev-vdW-DF2": -1.33, "optB88-vdW": -1.38, "spread": "0.28 eV (17%)"}, "vibrations": "estimated", "desorption": {"log10_prefactor_per_second_at_250_C": 19.0, "log10_rate_constant_per_second": {"r²SCAN+rVV10": [0.4, 4.0, 6.4], "rev-vdW-DF2": [3.7, 6.6, 8.6], "optB88-vdW": [3.2, 6.2, 8.2], "spread": [3.3, 2.6, 2.2]}}}, "fastest_reaction_by_r²SCAN+rVV10_at_250_C": {"equation": "HfCp₂Me₂ → C₁₂H₁₅Hf* + H*, by C–H scission", "sort": "scission of one of its C–H bonds", "lengths_at_its_top_Å": {"C–H, parting": 1.46}, "reaction_energy_eV": {"r²SCAN+rVV10": -2.04, "rev-vdW-DF2": -1.65, "optB88-vdW": -1.75, "spread": "0.39 eV (19%)"}, "vibrations": "estimated", "log10_prefactor_per_second_at_250_C": 13.3}}, "HfO₂": {"note": "These take the layer as given, though r²SCAN+rVV10 doesn't show it to stay at 250 or 350 °C.", "not_searched": ["The clean face's reaction HfCp₂Me₂ → Hf(C₅H₅)₂Me* + Me* wasn't searched here."], "whole_molecule": {"shortest_distances_Å": {"its H to the face's O": 2.3}, "height_of_its_Hf_above_the_undisturbed_layer's_highest_heavy_atom_Å": 0.6, "bader_charge_of_the_bound_molecule_e": 0.0, "binding_energy_eV": {"r²SCAN+rVV10": -1.04, "rev-vdW-DF2": -0.91, "optB88-vdW": -1.27, "HSE06-D3(BJ)": -1.15, "ωB97M-V": -1.19, "spread": "0.36 eV (35%)"}, "vibrations": "estimated", "desorption": {"log10_prefactor_per_second_at_250_C": 17.8, "log10_rate_constant_per_second": {"r²SCAN+rVV10": [6.7, 8.9, 10.3], "rev-vdW-DF2": [8.2, 10.1, 11.3], "optB88-vdW": [4.0, 6.6, 8.4], "HSE06-D3(BJ)": [5.5, 7.8, 9.4], "ωB97M-V": [4.9, 7.4, 9.1], "spread": [4.2, 3.5, 2.9]}}}, "fastest_reaction_by_r²SCAN+rVV10_at_250_C": {"equation": "O–H* + HfCp₂Me₂ → O–Hf(C₅H₅)₂Me* + CH₄", "doubts": ["Some of these results are doubtful; see the notes after them."], "sort": "exchange of its Me with the face's O–H", "lengths_at_its_top_Å": {"O–H, parting": 1.09, "Hf–C, parting": 2.68, "H–C, forming": 1.5, "Hf–O, forming": 2.16}, "reaction_energy_with_the_by_product_in_the_gas_eV": {"r²SCAN+rVV10": -1.69, "rev-vdW-DF2": -1.59, "optB88-vdW": -2.02, "HSE06-D3(BJ)": -1.72, "ωB97M-V": -1.79, "spread": "0.43 eV (25%)"}, "desorption_barrier_of_the_by_product_eV": "The products lie under 0.1 eV higher apart than where the path ended, which may be a strained state.", "vibrations": "calculated and estimated", "log10_prefactor_per_second_at_250_C": 11.5, "notes_on_the_results": {"doubts": ["Other bonds changed too, or an inhibitor was pushed up, and the energies include that."]}}, "other_reactions": [{"equation": "O–[C₅H₁₃O₂Si]* + HfCp₂Me₂ → O–Hf(C₅H₅)₂Me* + [C₅H₁₃O₂Si]Me*, where the inhibitor's group is in square brackets", "doubts": ["Some of these results are doubtful; see the notes after them."], "r²SCAN+rVV10": {"reaction_energy_eV": -0.24}, "notes_on_the_results": {"doubts": ["Its saddle wasn't followed down to the reactants and the products.", "Other bonds changed too, or an inhibitor was pushed up, and the energies include that."]}}]}}, "comparison": {"about": "These are calculated steps on ideal slabs, and no forecast of whether or where a film grows, even where the methods agree. A rule that we built on such steps called 22 of 50 published cases of selective deposition rightly (44%), where always saying “no selectivity” gets 25. What follows comes from the same states as the rates above. The precursor's uptake is how often an empty site gains it for at least a second. Where the bound molecule stays that long, every collision is assumed to count, less any that a calculated saddle before that state turns back. Otherwise it's the collisions times the chance of its likeliest reaction that leaves its central atom there. It has a range where a product can fall back or carry that atom off, or where the whole molecule, if it ignored its neighbours, would fill most sites but leaves within a second, as the further step that uses that state up takes a second or no time. Where r²SCAN+rVV10 has a by-product leave within that second, its calculated exit is the further step, and gives no range. By our own criterion the inhibitor stays where a lone molecule takes the layer's form within 100 s at 100 Pa, and then can't return to the gas within a second. A form that loses an H to a metal, or an acidic one to a bare metallic nitride's N or a metal's adsorbed O (whose hop to the metal is assumed), stays instead unless it's over 0.2 eV uphill in free energy, with that H adsorbed or gone as H₂ at 0.1 Pa, and always where we lack the H's energy. The layer is then taken to be complete, unless heat removes one of its molecules, or takes one over the top of a scission on a metal (other than a β hydrogen's), within a second, which may only thin it, and the precursor then has no rate. Nor has it where a form that wouldn't last crosses such a top, or loses one of two fragments other than H, sooner than it returns to the gas. Otherwise, where no form stays the surface is taken to be clean, though a few molecules may still break there, and where only another form does, whose layer wasn't calculated, the precursor has no rate. A layer is full by our own cut-off on what a further molecule gains, and a missing molecule's site is as it was before the inhibitor came. Further bonds, cross-links and reactions of a molecule's leftover ligands are left out, and only a few sorts of loss were searched. A form that has given off a by-product is assumed not to return, though on a hydroxylated oxide it might, by taking a neighbouring OH's proton.", "the_inhibitor's_fate": {"Ru(0001)": {"note": "These leave out a possible way of decomposing, which wasn't searched.", "r²SCAN+rVV10": ["stays but loses a further H", "thins or decomposes", "thins or decomposes"], "rev-vdW-DF2": ["thins or decomposes", "thins or decomposes", "thins or decomposes"], "optB88-vdW": ["stays but loses a further H", "thins or decomposes", "thins or decomposes"]}, "HfO₂": {"r²SCAN+rVV10": ["stays", "thins or decomposes", "thins or decomposes"], "rev-vdW-DF2": ["thins or decomposes", "thins or decomposes", "thins or decomposes"], "optB88-vdW": ["stays", "thins or decomposes", "thins or decomposes"], "HSE06-D3(BJ)": ["stays", "thins or decomposes", "thins or decomposes"], "ωB97M-V": ["stays", "stays", "thins or decomposes"]}}, "log10_of_the_precursor's_uptake_on_Ru(0001)_over_that_on_HfO₂": {"without the inhibitor": {"r²SCAN+rVV10": [1.8, 2.7, 3.3], "rev-vdW-DF2": [3.8, 4.3, 4.7], "optB88-vdW": ["0.0 to 1.5", 2.5, 3.1], "spread": [3.8, 1.8, 1.6]}}, "at_250_C": {"the inhibitor": "By r²SCAN+rVV10, on Ru(0001) the inhibitor thins or decomposes, and on HfO₂ it thins or decomposes. On Ru(0001) heat removes a better-held molecule of the layer in about 10^-1 s (C₆H₁₅O₃Si* → C₆H₁₄O₃Si + H*, +2.1 eV), which may only thin it, as it's crowded. What that leaves can differ from the calculated gap. On HfO₂ heat removes a better-held molecule of the layer in very roughly 10^-1 s (C₅H₁₃O₃Si* + H* → C₅H₁₄O₃Si, +2.2 eV), which may only thin it, as it's crowded. What that leaves can differ from the calculated gap. On HfO₂ H₂O removes a better-held molecule of the layer in about 10^0 s (C₅H₁₃O₃Si* + H₂O → C₅H₁₄O₃Si + OH*, +0.9 eV), which may only thin it, as it's crowded. What that leaves can differ from the calculated gap. By ωB97M-V, on HfO₂ it stays.", "without the inhibitor": "By r²SCAN+rVV10, on Ru(0001) the precursor binds by 2.0 eV and stays, and is assumed to be taken up at every collision, which is an upper limit, as any barrier on its way in is left out. On HfO₂ the precursor is taken up by reacting (O–H* + HfCp₂Me₂ → O–Hf(C₅H₅)₂Me* + CH₄), at about 10^1 s⁻¹. Its calculated uptake is at least tenfold faster on Ru(0001) by all 3 methods. It's over 1 s⁻¹ on both by r²SCAN+rVV10 and optB88-vdW."}}}